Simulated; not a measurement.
{"formula": "BaAu2Al2", "space_group": "I4/mmm", "property": "relaxed structure and formation energy", "method": {"name": "r²SCAN", "program": "our DFT code", "known_error": "On alloys and other crystals with few anions or none in our tests, it missed measured formation enthalpies by 0.05 eV per atom and volumes by 1.5% on average. Its competing phases and elements may have used any of our builds. Put on one zero, their energies agreed within 0.13 meV per atom in nine of ten, but about one magnetic run in fifty ended in another state."}, "notes": ["A learned potential took the relaxation's first steps, and DFT finished it. No distortion of lower symmetry was looked for, except any that an order of spins or orbitals brings, so the crystal may be unstable against one.", "The values with spin–orbit coupling rest on a further run, with no atom moved. All the others leave it out. In our tests on six compounds, our DFT code and VASP differed by 0.01 eV per atom on average in the coupling's effect on the formation energy.", "The hull is built from a list of measured and predicted phases of these elements, in the same method. Most of those were relaxed by a learned potential and then loosely by DFT, which in a few left the potential's cell as it was.", "In our tests the cohesive energies of 22 transition metals missed by 0.4 eV per atom on average, and a compound carries its elements' errors in proportion.", "The states at the Fermi level are averaged over about 0.1 eV.", "The formation energy is relative to bcc Ba, fcc Au and fcc Al."], "values": {"formation_energy_eV_per_atom": -0.665, "energy_above_hull_meV_per_atom": 24, "cohesive_energy_eV_per_atom": 3.88, "band_gap_eV": 0.0, "states_at_fermi_level_per_eV_per_atom": 0.53, "unenhanced_sommerfeld_coefficient_mJ_per_K2_per_mol_of_atoms": 1.24, "density_g_per_cm3": 8.29, "volume_Å3_per_atom": 23.46, "magnetic_order": "none", "formation_energy_with_spin_orbit_eV_per_atom": -0.692, "band_gap_with_spin_orbit_eV": 0.0, "states_at_fermi_level_with_spin_orbit_per_eV_per_atom": 0.56, "dimensions_of_bonding": 3, "is_polar": false, "nearest_neighbours_Å": {"Au–Al": 2.59, "Ba–Au": 3.55}, "neighbours": {"Ba": "8 Au at 3.55 Å and 8 Al at 3.70 Å", "Au": "4 Al at 2.59 Å, 1 Au at 3.27 Å and 4 Ba at 3.55 Å", "Al": "4 Au at 2.59 Å, 4 Al at 3.15 Å and 4 Ba at 3.70 Å"}, "lowest_mixture_of_other_formulas": [{"formula": "Ba2Au5Al5", "space_group": "Amm2", "share_of_atoms": 0.8, "formation_energy_eV_per_atom": -0.685, "structure_is_by_analogy": true}, {"formula": "BaAuAl", "space_group": "P2_13", "share_of_atoms": 0.2, "formation_energy_eV_per_atom": -0.702, "structure_is_from": "OQMD"}], "energy_above_that_mixture_meV_per_atom": 23}, "structure": {"cell": {"a": 4.455, "c": 11.82}, "sites": [["Ba", "2a", 0, 0, 0], ["Au", "4e", 0, 0, 0.3618], ["Al", "4d", 0, 0.5, 0.25]], "relaxed_in": "r²SCAN", "before_relaxation": {"source": "a calculated one from the Open Quantum Materials Database", "space_group": "I4/mmm", "cell": {"a": 4.494, "c": 11.784}, "sites": [["Ba", "2a", 0, 0, 0], ["Au", "4e", 0, 0, 0.3646], ["Al", "4d", 0, 0.5, 0.25]]}}, "notes_on_the_results": {"notes": ["The crystal lies 24 meV per atom above another structure of this formula, one built by analogy with a form of BaPt₂Ga₂, in space group C2/c. That structure has a formation energy of −0.689 eV per atom and 24.8 Å³ per atom, and is listed with 10 atoms in its primitive cell. On its own mesh of k-points, that structure's gap is zero in r²SCAN.", "The relaxed crystal is itself among the listed phases, one from OQMD.", "No lower state came from starting with parallel spins."]}, "run_times": {"relaxation_and_ground_state": ["The learned potential PET-MAD, first guess at the structure, which DFT may not use (5 atoms): 16 s on 4 vCPUs (AMD EPYC).", "Our DFT code, r²SCAN single point, 5 runs (5 atoms): from 4 s (256 k-points, light settings) to 14 s (864 k-points) on 4 vCPUs, summing to 40 s.", "Our DFT code, r²SCAN relaxation, 2 runs (5 atoms, 5 steps): 10 s (864 k-points) and 19 s (400 k-points) on 4 vCPUs (AMD EPYC).", "Our DFT code, r²SCAN single point with band energies (5 atoms, 400 k-points, bands at 172 k-points): 11 s on 4 vCPUs (AMD EPYC 9R45).", "Our DFT code, r²SCAN single point with density of states (5 atoms, 147 k-points, 1,176-point k-mesh for the density of states): 12 s on 4 vCPUs (Intel Xeon Platinum 8375C).", "Our DFT code, r²SCAN+SOC single point with density of states (5 atoms, 147 k-points, 1,176-point k-mesh for the density of states): 58 s on 4 vCPUs (Intel Xeon Platinum 8175M).", "Together these used 11 vCPU-minutes."]}}